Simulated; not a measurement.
{"formula": "Hf2MoAg", "space_group": "P4/mmm", "property": "orbital make-up of the electronic states", "method": {"name": "r²SCAN, with Löwdin's projections of the states", "program": "our DFT code", "known_error": "In our tests on 61 crystals, our DFT code and VASP agreed within 0.05 eV on a centre and 1 point on a share nine times in ten, but another choice of orbitals often changes a share by 10 to 60% of itself, and typically moves a centre by 0.1 eV, or by 0.3 for an early metal's d and 0.7 for a metal's p."}, "notes": ["Our DFT code projects the states on free atoms' orbitals, made orthogonal by Löwdin's method, and our own script averages over energy, so counts and shares are approximate.", "A shell's centre is the mean energy of the middle 80% of its filled states, over all its element's atoms, and its marks are the means around their 10% and 90% points. Its count includes its share of the bonds, so a formally empty shell has one too.", "Energies are from the Fermi level, and states are counted down to −12 eV, or −17 for Hf 5d and Mo 4d. A shell may have gaps between its marks, so its centre is a mean and needn't be a level. Weight in a distant band can pull a mark far out, and the centre too.", "Densities of states are of both spins, and are converged to about 5%, except beside narrow peaks and in dips. Those at the Fermi level are averaged over about 0.1 eV, so beside a steep edge they take in its tail.", "The rest of the states lies in shells that aren't named, such as most elements' outer s, or in no orbital, as between the atoms. Most metals' empty p shells aren't projected on, so their neighbours' counts and shares take in part of that weight.", "These states are calculated without spin–orbit coupling, which would split Hf 5d."], "structure": {"cell": {"a": 3.366, "c": 6.692}, "sites": [["Hf", "2g", 0, 0, 0.2297], ["Mo", "1c", 0.5, 0.5, 0], ["Ag", "1d", 0.5, 0.5, 0.5]], "relaxed_in": "r²SCAN", "starting_structure": "a calculated one from the Alexandria database"}, "values": {"filled_shells": {"Hf 5d": {"electrons_per_atom": 3.0, "centre_eV": -1.95, "lower_mark_eV": -4.7, "upper_mark_eV": -0.4}, "Mo 4d": {"electrons_per_atom": 5.5, "centre_eV": -1.72, "lower_mark_eV": -3.3, "upper_mark_eV": -0.6}, "Ag 4d": {"electrons_per_atom": 9.7, "centre_eV": -5.53, "lower_mark_eV": -6.0, "upper_mark_eV": -4.5}}, "states_at_the_fermi_level_per_eV_per_atom": 0.73, "mean_states_per_eV_per_atom_in_ranges_from_the_fermi_level": {"−1.5 to 0 eV": 1.02, "−0.3 to 0 eV": 0.72, "0 to 0.3 eV": 0.79, "0 to 1.5 eV": 0.56}, "shares_at_the_fermi_level_percent": {"Hf 5d": 49, "Mo 4d": 28, "Ag 4d": 3, "the rest": 21}, "states_at_the_fermi_level_per_eV_per_atom_of_its_element": {"Hf 5d": 0.71, "Mo 4d": 0.81, "Ag 4d": 0.079}}, "ground_state": {"method": "r²SCAN", "program": "our DFT code", "energy_above_hull_meV_per_atom": 33, "magnetic_order": "none"}, "notes_on_the_results": {"notes": ["Within 1.5 eV of the Fermi level the density of states, per eV and atom and averaged over about 0.1 eV, is highest (1.50) at −1.25 eV. It stays above half of that from −1.68 to −0.63 eV, which reaches beyond those 1.5 eV. Within 1.5 eV of the Fermi level it is lowest (0.20) at +1.25 eV."]}, "run_times": {"this_property": ["Our DFT code, r²SCAN single point with density of states (4 atoms, 726 k-points, 4,000-point k-mesh for the density of states): 29 s on 4 vCPUs (AMD EPYC)."]}}